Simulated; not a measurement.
{"material": "amorphous Mg₁O₀.₆₁N₀.₂₆ on Si", "family": "amorphous insulators on silicon, germanium and other cubic channels", "design": {"channel": "Si", "host": "Mg", "guest": null, "share": 0.5, "nitrogen": 0.3}, "what": "one periodic stack of amorphous Mg₁O₀.₆₁N₀.₂₆ and Si(001), with two interfaces", "formula": "Mg83N26O60Si88", "method": "A stack is periodic, with two abrupt interfaces on Si(001), and has no native oxide, interlayer, hydrogen or fixed charge. The insulator has just enough extra anions to take the electrons of the faces' cut bonds. The insulator was melted and quenched between the faces by the learned potential PET-MAD, with every mass set to 25 u, under restraints that keep the channel whole, its back bonds free of anions, the anions apart and the film unpolarised. Then r²SCAN relaxed it for up to about eight steps at one k-point, with the channel's inner planes held, and lined up the two sides by the potentials at their atoms. The insulator's edges are medians over 6 cells of the glass alone, which PET-MAD quenched and r²SCAN relaxed. They are from PBE0 with 1/ε∞ of exact exchange, in one snapshot of PET-MAD's zero-point and 300 K vibrations. The channel's edges are HSE06's at r²SCAN's lattice, with the valence edge raised as spin–orbit coupling raises r²SCAN's. The code is our DFT code, but for the channel's lattice and spin–orbit shift and the glass's ε∞, which are VASP's.", "check_against_measurements": {"summary": "This method failed its check, against internal photoemission from one group on 12 channels and photoemission from seven groups on silicon. Between channels, a change in the insulator's conduction edge over the channel's valence edge was 0.68 eV off (root mean square), where 0.5 was allowed and predicting no change gives 0.70. A change of insulator was 0.69 eV off for electrons, against 0.64, and 0.87 for holes, against 0.92. Without silica, both were about twice as far off as predicting no change. Against internal photoemission, the conduction edges of insulators other than silica lay 0.5 eV too low on silicon, on average, and 0.5 eV too high on germanium. Barriers for holes were 0.7 eV too high on average, and Al₂O₃'s and HfO₂'s on silicon 0.9 to 2.3 eV too high. Nine of the alloy channels weren't compared, SiGe among them. The channel's gap, which the barrier for electrons subtracts, is unchecked, as are the density, the permittivity and the bonds.", "properties": {}}, "caveats": ["The potential feels no long-range field, and it sets where the ions near the interface end up, and so the interface's dipole. Melting eight pairs again in r²SCAN moved their mean barriers by up to 0.7 eV, and the standard errors leave that out.", "A stack has a gap if r²SCAN gives it over 0.3 eV at its one k-point. The others are averaged in, and the mean is unsound if they are the majority.", "By our own rule, a cell is partly crystallised if its cations' strongest Bragg peak is over half a perfect crystal's. Glassy ones have 0.15 to 0.4 of it, and some lie between.", "The hybrid's gaps of these glasses can miss those of real films by about 2 eV either way. Silica's is 9.9 eV against a measured 8.9 (Afanas'ev and Stesmans, 2000)."], "against_photoemission": "This very pair wasn't compared. In the check's MgO on Si, the insulator's conduction edge over the channel's valence edge is 0.80 eV below one group's measured value, and the barrier for holes is 0.31 eV above what follows from that group's gap of the insulator. Nitrogen moves the valence edge, and this design may miss by another amount.", "this_stack": {"electron_barrier_ev": 0.138, "hole_barrier_ev": 1.999, "r2scan_gap_at_one_k_point_ev": 0.816}, "mean_of_all_stacks": {"electron_barrier_ev": null, "hole_barrier_ev": null, "percent_with_a_gap": 40.0}, "partly_crystallised": false, "strongest_bragg_peak_of_the_cations": 0.241, "mean_atom_of_the_channel_faces": {"bonds_to_insulator_anions": 2.0, "bonds_to_insulator_cations": 0.312, "bonds_along_the_face": 0.0, "share_with_under_four_bonds": 0.0}, "largest_force_left_ev_angstrom": 0.039, "quench_ps": 13.8, "structure_from_learned_potential": {"lattice_angstrom": [[10.88, 0.0, 0.0], [0.0, 10.88, 0.0], [0.0, 0.0, 32.653]], "sites_fractional": [["Si", 0.9775, 0.9865, 0.4282], ["Si", 0.251, 0.279, 0.4182], ["Si", 0.0277, 0.527, 0.4259], ["Si", 0.232, 0.7399, 0.4158], ["Si", 0.5294, 0.0412, 0.417], ["Si", 0.7323, 0.2472, 0.4125], ["Si", 0.4538, 0.4785, 0.4196], ["Si", 0.7766, 0.7744, 0.421], ["Si", 0.1184, 0.3863, 0.3751], ["Si", 0.3666, 0.1306, 0.3794], ["Si", 0.1136, 0.8817, 0.3786], ["Si", 0.3701, 0.6272, 0.3746], ["Si", 0.6105, 0.3828, 0.375], ["Si", 0.881, 0.1288, 0.3775], ["Si", 0.6254, 0.8778, 0.3772], ["Si", 0.881, 0.6293, 0.3796], ["Si", 0.0003, 0.2525, 0.334], ["Si", 0.2473, 0.0003, 0.3362], ["Si", 0.0008, 0.7508, 0.3345], ["Si", 0.2487, 0.5015, 0.3327], ["Si", 0.4942, 0.2489, 0.334], ["Si", 0.754, 0.0018, 0.3349], ["Si", 0.5012, 0.7521, 0.3343], ["Si", 0.75, 0.5041, 0.3358], ["Si", 0.125, 0.125, 0.2915], ["Si", 0.375, 0.375, 0.2915], ["Si", 0.125, 0.625, 0.2915], ["Si", 0.375, 0.875, 0.2915], ["Si", 0.625, 0.125, 0.2915], ["Si", 0.875, 0.375, 0.2915], ["Si", 0.625, 0.625, 0.2915], ["Si", 0.875, 0.875, 0.2915], ["Si", 0.0, 0.0, 0.2499], ["Si", 0.25, 0.25, 0.2499], ["Si", 0.0, 0.5, 0.2499], ["Si", 0.25, 0.75, 0.2499], ["Si", 0.5, 0.0, 0.2499], ["Si", 0.75, 0.25, 0.2499], ["Si", 0.5, 0.5, 0.2499], ["Si", 0.75, 0.75, 0.2499], ["Si", 0.125, 0.375, 0.2082], ["Si", 0.375, 0.125, 0.2082], ["Si", 0.125, 0.875, 0.2082], ["Si", 0.375, 0.625, 0.2082], ["Si", 0.625, 0.375, 0.2082], ["Si", 0.875, 0.125, 0.2082], ["Si", 0.625, 0.875, 0.2082], ["Si", 0.875, 0.625, 0.2082], ["Si", 0.0, 0.25, 0.1666], ["Si", 0.25, 0.0, 0.1666], ["Si", 0.0, 0.75, 0.1666], ["Si", 0.25, 0.5, 0.1666], ["Si", 0.5, 0.25, 0.1666], ["Si", 0.75, 0.0, 0.1666], ["Si", 0.5, 0.75, 0.1666], ["Si", 0.75, 0.5, 0.1666], ["Si", 0.125, 0.125, 0.1249], ["Si", 0.375, 0.375, 0.1249], ["Si", 0.125, 0.625, 0.1249], ["Si", 0.375, 0.875, 0.1249], ["Si", 0.625, 0.125, 0.1249], ["Si", 0.875, 0.375, 0.1249], ["Si", 0.625, 0.625, 0.1249], ["Si", 0.875, 0.875, 0.1249], ["Si", 0.0025, 0.998, 0.0833], ["Si", 0.2545, 0.242, 0.0822], ["Si", 0.0014, 0.5036, 0.082], ["Si", 0.2466, 0.7485, 0.0856], ["Si", 0.5015, 0.004, 0.0812], ["Si", 0.7529, 0.2442, 0.0837], ["Si", 0.5097, 0.4904, 0.084], ["Si", 0.7498, 0.7476, 0.0818], ["Si", 0.1298, 0.3716, 0.0432], ["Si", 0.3709, 0.1161, 0.0354], ["Si", 0.1211, 0.8652, 0.0427], ["Si", 0.369, 0.6131, 0.0492], ["Si", 0.6337, 0.3624, 0.0397], ["Si", 0.8781, 0.1223, 0.042], ["Si", 0.6286, 0.8787, 0.0402], ["Si", 0.8732, 0.6231, 0.0379], ["Si", 0.9941, 0.2634, 0.002], ["Si", 0.2656, 0.9519, 0.9979], ["Si", 0.9786, 0.7708, 0.9959], ["Si", 0.2731, 0.4763, 0.003], ["Si", 0.4839, 0.2634, 0.9961], ["Si", 0.7801, 0.9815, 0.9964], ["Si", 0.4718, 0.7553, 0.0114], ["Si", 0.7849, 0.4616, 0.997], ["Mg", 0.2141, 0.2976, 0.6305], ["O", 0.4869, 0.4917, 0.565], ["Mg", 0.274, 0.9294, 0.9017], ["Mg", 0.1553, 0.1426, 0.5097], ["Mg", 0.1594, 0.8278, 0.5846], ["O", 0.5209, 0.5463, 0.4589], ["Mg", 0.9914, 0.3037, 0.7776], ["Mg", 0.7092, 0.5032, 0.4539], ["O", 0.9326, 0.2512, 0.5282], ["Mg", 0.7992, 0.1482, 0.5542], ["Mg", 0.1979, 0.8597, 0.6665], ["Mg", 0.8325, 0.2117, 0.9364], ["Mg", 0.5905, 0.0958, 0.9165], ["O", 0.0175, 0.4303, 0.7332], ["Mg", 0.3351, 0.5999, 0.585], ["Mg", 0.2296, 0.7111, 0.9515], ["Mg", 0.8145, 0.9353, 0.905], ["O", 0.3638, 0.8081, 0.6894], ["Mg", 0.1138, 0.8155, 0.7552], ["O", 0.3283, 0.7766, 0.5953], ["N", 0.1933, 0.2481, 0.5643], ["Mg", 0.1224, 0.4502, 0.5766], ["N", 0.362, 0.8339, 0.9835], ["O", 0.9314, 0.8345, 0.8735], ["Mg", 0.0978, 0.6268, 0.5081], ["O", 0.3994, 0.3949, 0.9903], ["N", 0.052, 0.7777, 0.6338], ["O", 0.8647, 0.3148, 0.8232], ["O", 0.8176, 0.348, 0.6708], ["O", 0.5625, 0.7173, 0.833], ["Mg", 0.0992, 0.2001, 0.8909], ["O", 0.2176, 0.7548, 0.8937], ["N", 0.5223, 0.7524, 0.5222], ["O", 0.3959, 0.0947, 0.7093], ["Mg", 0.5243, 0.7133, 0.6877], ["Mg", 0.0149, 0.2106, 0.584], ["Mg", 0.373, 0.1133, 0.8596], ["Mg", 0.4906, 0.5691, 0.8564], ["Mg", 0.5964, 0.867, 0.8649], ["N", 0.4152, 0.2914, 0.6261], ["O", 0.3977, 0.2898, 0.8654], ["Mg", 0.6721, 0.0402, 0.7244], ["Mg", 0.6709, 0.5975, 0.7942], ["N", 0.0422, 0.0266, 0.4739], ["Mg", 0.7687, 0.2764, 0.7247], ["O", 0.1303, 0.6417, 0.4367], ["O", 0.9014, 0.5555, 0.899], ["O", 0.7211, 0.6907, 0.4584], ["Mg", 0.7689, 0.2136, 0.6351], ["Mg", 0.4852, 0.1712, 0.6659], ["O", 0.2705, 0.5382, 0.7067], ["O", 0.8191, 0.694, 0.7827], ["O", 0.709, 0.5158, 0.9577], ["N", 0.8967, 0.3653, 0.9762], ["Mg", 0.3275, 0.6761, 0.7362], ["Mg", 0.6117, 0.3754, 0.5356], ["Mg", 0.4494, 0.08, 0.5111], ["N", 0.1933, 0.0535, 0.8619], ["O", 0.7281, 0.0584, 0.9557], ["O", 0.3108, 0.53, 0.8429], ["O", 0.7594, 0.9943, 0.5241], ["N", 0.6456, 0.1856, 0.7647], ["Mg", 0.9384, 0.7655, 0.8187], ["Mg", 0.7279, 0.4988, 0.6863], ["O", 0.64, 0.4652, 0.8397], ["O", 0.5087, 0.655, 0.7473], ["O", 0.0671, 0.6435, 0.8312], ["O", 0.1243, 0.3838, 0.8929], ["Mg", 0.9224, 0.9114, 0.5081], ["O", 0.7582, 0.7457, 0.5712], ["O", 0.8024, 0.3348, 0.4468], ["O", 0.164, 0.2491, 0.4602], ["Mg", 0.1314, 0.5972, 0.6707], ["Mg", 0.0218, 0.9825, 0.8536], ["N", 0.8314, 0.9155, 0.7042], ["N", 0.2923, 0.808, 0.7819], ["Mg", 0.9396, 0.7093, 0.5808], ["O", 0.5983, 0.9102, 0.7628], ["O", 0.1914, 0.9709, 0.9547], ["N", 0.3443, 0.3871, 0.4393], ["Mg", 0.3957, 0.8594, 0.5469], ["Mg", 0.0104, 0.9751, 0.6301], ["Mg", 0.6422, 0.8888, 0.5558], ["N", 0.0554, 0.7951, 0.533], ["Mg", 0.3556, 0.9378, 0.7333], ["O", 0.7247, 0.4927, 0.5129], ["O", 0.0154, 0.9197, 0.793], ["Mg", 0.6839, 0.6811, 0.622], ["Mg", 0.0324, 0.7004, 0.8919], ["Mg", 0.2057, 0.3935, 0.7372], ["Mg", 0.2091, 0.4159, 0.4844], ["O", 0.5396, 0.688, 0.9729], ["Mg", 0.7533, 0.8238, 0.75], ["O", 0.2317, 0.5051, 0.6245], ["Mg", 0.552, 0.3435, 0.892], ["N", 0.8965, 0.8924, 0.9754], ["O", 0.1577, 0.9631, 0.7206], ["Mg", 0.241, 0.7, 0.8354], ["Mg", 0.9217, 0.7571, 0.6779], ["Mg", 0.0234, 0.0217, 0.9482], ["O", 0.6071, 0.826, 0.6476], ["O", 0.9593, 0.5292, 0.5692], ["O", 0.4723, 0.4956, 0.9095], ["Mg", 0.3322, 0.3655, 0.8142], ["N", 0.0149, 0.4699, 0.4745], ["O", 0.0581, 0.1913, 0.9641], ["Mg", 0.6891, 0.6666, 0.5203], ["Mg", 0.9702, 0.2736, 0.4673], ["Mg", 0.172, 0.8933, 0.491], ["N", 0.717, 0.4636, 0.7478], ["N", 0.198, 0.0149, 0.6311], ["O", 0.6823, 0.8077, 0.9134], ["Mg", 0.4836, 0.7886, 0.7868], ["Mg", 0.8033, 0.4246, 0.8686], ["N", 0.9335, 0.0967, 0.8963], ["O", 0.226, 0.5256, 0.958], ["O", 0.2815, 0.0019, 0.5246], ["Mg", 0.223, 0.1041, 0.687], ["Mg", 0.9171, 0.5681, 0.7485], ["Mg", 0.5305, 0.5172, 0.9629], ["Mg", 0.5261, 0.478, 0.7334], ["O", 0.0294, 0.3459, 0.6254], ["Mg", 0.8088, 0.1628, 0.8542], ["N", 0.8754, 0.0797, 0.6095], ["Mg", 0.2902, 0.0881, 0.5833], ["Mg", 0.7107, 0.0038, 0.4682], ["O", 0.9332, 0.1897, 0.7339], ["Mg", 0.6946, 0.3435, 0.7961], ["O", 0.2997, 0.7982, 0.4567], ["O", 0.4042, 0.0725, 0.7995], ["O", 0.0363, 0.6902, 0.7202], ["N", 0.4898, 0.0017, 0.5777], ["O", 0.4802, 0.2455, 0.5299], ["Mg", 0.8824, 0.4509, 0.6196], ["Mg", 0.5941, 0.0507, 0.8035], ["Mg", 0.1168, 0.4722, 0.8388], ["O", 0.1829, 0.2746, 0.6904], ["Mg", 0.3036, 0.4332, 0.8996], ["O", 0.1583, 0.3506, 0.7973], ["Mg", 0.8891, 0.433, 0.5237], ["O", 0.5092, 0.9733, 0.4638], ["Mg", 0.5163, 0.84, 0.9391], ["Mg", 0.7668, 0.6554, 0.9244], ["O", 0.655, 0.1156, 0.6702], ["Mg", 0.2402, 0.9841, 0.8066], ["Mg", 0.4339, 0.5806, 0.5127], ["N", 0.5517, 0.5368, 0.6641], ["Mg", 0.3561, 0.3501, 0.5586], ["O", 0.0445, 0.6962, 0.9573], ["Mg", 0.7428, 0.965, 0.6484], ["Mg", 0.5399, 0.181, 0.5839], ["O", 0.6921, 0.0204, 0.8545], ["Mg", 0.9695, 0.0144, 0.7362], ["N", 0.2516, 0.5279, 0.532], ["N", 0.853, 0.8948, 0.4438], ["Mg", 0.4541, 0.1951, 0.7563], ["N", 0.4611, 0.9703, 0.897], ["O", 0.4009, 0.366, 0.7587], ["N", 0.6934, 0.296, 0.5858], ["O", 0.524, 0.2363, 0.9493], ["Mg", 0.4416, 0.8858, 0.628], ["Mg", 0.5624, 0.413, 0.6151], ["O", 0.717, 0.2706, 0.8942], ["Mg", 0.0, 0.3083, 0.6876], ["Mg", 0.4872, 0.7904, 0.4635], ["Mg", 0.3694, 0.4626, 0.662], ["Mg", 0.0235, 0.4682, 0.936], ["N", 0.6405, 0.1393, 0.4337], ["O", 0.828, 0.6094, 0.6516]]}, "structure_after_r2scan": {"lattice_angstrom": [[10.88, 0.0, 0.0], [0.0, 10.88, 0.0], [0.0, 0.0, 32.653]], "sites_fractional": [["Si", 0.9735, 0.9882, 0.4256], ["Si", 0.2495, 0.2775, 0.4164], ["Si", 0.025, 0.5266, 0.4232], ["Si", 0.2291, 0.7391, 0.413], ["Si", 0.5274, 0.042, 0.4147], ["Si", 0.7323, 0.2471, 0.4101], ["Si", 0.4593, 0.4744, 0.4184], ["Si", 0.7748, 0.7726, 0.4192], ["Si", 0.1161, 0.3843, 0.3741], ["Si", 0.3646, 0.1299, 0.3781], ["Si", 0.1108, 0.8822, 0.3773], ["Si", 0.3734, 0.627, 0.375], ["Si", 0.6104, 0.3821, 0.3732], ["Si", 0.8794, 0.1282, 0.3759], ["Si", 0.6226, 0.8763, 0.3768], ["Si", 0.8799, 0.6303, 0.3777], ["Si", 0.9994, 0.2514, 0.3329], ["Si", 0.2463, 0.999, 0.3351], ["Si", 0.0008, 0.7504, 0.3332], ["Si", 0.2493, 0.501, 0.3327], ["Si", 0.4936, 0.2476, 0.3331], ["Si", 0.7526, 0.0003, 0.3342], ["Si", 0.5004, 0.7514, 0.3337], ["Si", 0.7498, 0.504, 0.3348], ["Si", 0.125, 0.125, 0.2915], ["Si", 0.375, 0.375, 0.2915], ["Si", 0.125, 0.625, 0.2915], ["Si", 0.375, 0.875, 0.2915], ["Si", 0.625, 0.125, 0.2915], ["Si", 0.875, 0.375, 0.2915], ["Si", 0.625, 0.625, 0.2915], ["Si", 0.875, 0.875, 0.2915], ["Si", 0.0, 0.0, 0.2499], ["Si", 0.25, 0.25, 0.2499], ["Si", 0.0, 0.5, 0.2499], ["Si", 0.25, 0.75, 0.2499], ["Si", 0.5, 0.0, 0.2499], ["Si", 0.75, 0.25, 0.2499], ["Si", 0.5, 0.5, 0.2499], ["Si", 0.75, 0.75, 0.2499], ["Si", 0.125, 0.375, 0.2082], ["Si", 0.375, 0.125, 0.2082], ["Si", 0.125, 0.875, 0.2082], ["Si", 0.375, 0.625, 0.2082], ["Si", 0.625, 0.375, 0.2082], ["Si", 0.875, 0.125, 0.2082], ["Si", 0.625, 0.875, 0.2082], ["Si", 0.875, 0.625, 0.2082], ["Si", 0.0, 0.25, 0.1666], ["Si", 0.25, 0.0, 0.1666], ["Si", 0.0, 0.75, 0.1666], ["Si", 0.25, 0.5, 0.1666], ["Si", 0.5, 0.25, 0.1666], ["Si", 0.75, 0.0, 0.1666], ["Si", 0.5, 0.75, 0.1666], ["Si", 0.75, 0.5, 0.1666], ["Si", 0.125, 0.125, 0.1249], ["Si", 0.375, 0.375, 0.1249], ["Si", 0.125, 0.625, 0.1249], ["Si", 0.375, 0.875, 0.1249], ["Si", 0.625, 0.125, 0.1249], ["Si", 0.875, 0.375, 0.1249], ["Si", 0.625, 0.625, 0.1249], ["Si", 0.875, 0.875, 0.1249], ["Si", 0.0014, 0.9997, 0.0834], ["Si", 0.2563, 0.2424, 0.0822], ["Si", 0.003, 0.5032, 0.0818], ["Si", 0.2454, 0.75, 0.0851], ["Si", 0.5034, 0.003, 0.0809], ["Si", 0.7504, 0.2468, 0.0835], ["Si", 0.5077, 0.4922, 0.0833], ["Si", 0.7507, 0.7484, 0.0813], ["Si", 0.1318, 0.371, 0.0426], ["Si", 0.3757, 0.1197, 0.0351], ["Si", 0.1242, 0.8726, 0.0419], ["Si", 0.3673, 0.6149, 0.0477], ["Si", 0.6355, 0.3698, 0.0384], ["Si", 0.8754, 0.1241, 0.0423], ["Si", 0.6299, 0.8787, 0.0385], ["Si", 0.8788, 0.6272, 0.0377], ["Si", 0.9889, 0.2669, 0.0028], ["Si", 0.2684, 0.9614, 0.997], ["Si", 0.9867, 0.7751, 0.9957], ["Si", 0.2747, 0.4741, 0.0011], ["Si", 0.4898, 0.2666, 0.9952], ["Si", 0.7855, 0.9834, 0.9948], ["Si", 0.4695, 0.7578, 0.0098], ["Si", 0.7891, 0.4715, 0.996], ["Mg", 0.2246, 0.2991, 0.6285], ["O", 0.4856, 0.4877, 0.5617], ["Mg", 0.2846, 0.929, 0.903], ["Mg", 0.1497, 0.1447, 0.509], ["Mg", 0.1568, 0.8255, 0.5803], ["O", 0.5292, 0.5234, 0.46], ["Mg", 0.9988, 0.3078, 0.7736], ["Mg", 0.716, 0.4975, 0.4534], ["O", 0.9388, 0.2519, 0.5265], ["Mg", 0.8019, 0.1487, 0.5518], ["Mg", 0.1866, 0.8353, 0.6629], ["Mg", 0.8518, 0.2136, 0.9349], ["Mg", 0.6033, 0.0962, 0.9162], ["O", 0.0323, 0.4361, 0.7252], ["Mg", 0.3375, 0.595, 0.5836], ["Mg", 0.2425, 0.7081, 0.9526], ["Mg", 0.822, 0.9394, 0.9017], ["O", 0.3565, 0.7912, 0.6872], ["Mg", 0.1105, 0.8137, 0.755], ["O", 0.3256, 0.7706, 0.5909], ["N", 0.1963, 0.2441, 0.5646], ["Mg", 0.1249, 0.4548, 0.5768], ["N", 0.3622, 0.8418, 0.9827], ["O", 0.9428, 0.8297, 0.8736], ["Mg", 0.0927, 0.6248, 0.5071], ["O", 0.3996, 0.3934, 0.987], ["N", 0.0358, 0.7917, 0.6263], ["O", 0.876, 0.3219, 0.8199], ["O", 0.8201, 0.3487, 0.6671], ["O", 0.5623, 0.7201, 0.8313], ["Mg", 0.1106, 0.1936, 0.8845], ["O", 0.2341, 0.7529, 0.8941], ["N", 0.5192, 0.7521, 0.5171], ["O", 0.3995, 0.0828, 0.7095], ["Mg", 0.526, 0.7131, 0.6849], ["Mg", 0.0153, 0.2181, 0.5828], ["Mg", 0.3889, 0.1109, 0.8614], ["Mg", 0.5032, 0.5687, 0.8555], ["Mg", 0.6009, 0.8679, 0.8641], ["N", 0.4229, 0.2883, 0.6267], ["O", 0.4087, 0.287, 0.8652], ["Mg", 0.6849, 0.0286, 0.7232], ["Mg", 0.6727, 0.6006, 0.7894], ["N", 0.0356, 0.0325, 0.4713], ["Mg", 0.7701, 0.2713, 0.7205], ["O", 0.1302, 0.6387, 0.4334], ["O", 0.9176, 0.5563, 0.8974], ["O", 0.7283, 0.6836, 0.4564], ["Mg", 0.7686, 0.2145, 0.6318], ["Mg", 0.4909, 0.1675, 0.6668], ["O", 0.2913, 0.5191, 0.7093], ["O", 0.8315, 0.6798, 0.7817], ["O", 0.7193, 0.5299, 0.9559], ["N", 0.8994, 0.3735, 0.9764], ["Mg", 0.3326, 0.6689, 0.7358], ["Mg", 0.6101, 0.3725, 0.5313], ["Mg", 0.4435, 0.0797, 0.509], ["N", 0.2057, 0.044, 0.8582], ["O", 0.7425, 0.061, 0.9529], ["O", 0.3221, 0.5254, 0.841], ["O", 0.7574, 0.995, 0.5219], ["N", 0.6594, 0.1814, 0.7626], ["Mg", 0.9419, 0.7449, 0.8216], ["Mg", 0.7259, 0.4978, 0.6825], ["O", 0.6496, 0.4689, 0.8359], ["O", 0.5144, 0.6527, 0.7455], ["O", 0.0843, 0.6424, 0.8312], ["O", 0.1354, 0.3762, 0.8903], ["Mg", 0.9186, 0.9109, 0.5049], ["O", 0.752, 0.7451, 0.5684], ["O", 0.8018, 0.3287, 0.4459], ["O", 0.1664, 0.2494, 0.4592], ["Mg", 0.1284, 0.5475, 0.6839], ["Mg", 0.0293, 0.9754, 0.8493], ["N", 0.8388, 0.9143, 0.7014], ["N", 0.2983, 0.8072, 0.7794], ["Mg", 0.9345, 0.7156, 0.5772], ["O", 0.6359, 0.9046, 0.767], ["O", 0.2004, 0.9906, 0.9532], ["N", 0.3412, 0.3894, 0.4352], ["Mg", 0.3921, 0.8567, 0.5434], ["Mg", 0.0185, 0.9792, 0.6259], ["Mg", 0.6375, 0.8888, 0.5528], ["N", 0.0525, 0.7954, 0.5284], ["Mg", 0.3366, 0.9245, 0.727], ["O", 0.7288, 0.4914, 0.5125], ["O", 0.9802, 0.9017, 0.7872], ["Mg", 0.6805, 0.6815, 0.62], ["Mg", 0.0514, 0.7015, 0.893], ["Mg", 0.2304, 0.3681, 0.7363], ["Mg", 0.2057, 0.422, 0.4797], ["O", 0.5297, 0.6891, 0.97], ["Mg", 0.8064, 0.8409, 0.7576], ["O", 0.238, 0.5006, 0.625], ["Mg", 0.563, 0.3417, 0.8928], ["N", 0.9006, 0.8925, 0.9743], ["O", 0.1537, 0.9573, 0.7176], ["Mg", 0.2568, 0.6973, 0.8355], ["Mg", 0.9251, 0.757, 0.6738], ["Mg", 0.0282, 0.0208, 0.9464], ["O", 0.6015, 0.8298, 0.6443], ["O", 0.9629, 0.533, 0.567], ["O", 0.4823, 0.4935, 0.9083], ["Mg", 0.3438, 0.3601, 0.814], ["N", 0.0123, 0.4703, 0.4718], ["O", 0.0367, 0.191, 0.9629], ["Mg", 0.6858, 0.6649, 0.5172], ["Mg", 0.9706, 0.2696, 0.465], ["Mg", 0.1654, 0.8965, 0.4875], ["N", 0.7218, 0.4611, 0.7436], ["N", 0.2156, 0.9962, 0.629], ["O", 0.6922, 0.8086, 0.9116], ["Mg", 0.4996, 0.7951, 0.7829], ["Mg", 0.8118, 0.4311, 0.8662], ["N", 0.9472, 0.0951, 0.8914], ["O", 0.2249, 0.5203, 0.9556], ["O", 0.2757, 0.0009, 0.5216], ["Mg", 0.2293, 0.0937, 0.6825], ["Mg", 0.9124, 0.5614, 0.7434], ["Mg", 0.5412, 0.5194, 0.9616], ["Mg", 0.5267, 0.4728, 0.7327], ["O", 0.0354, 0.3534, 0.6242], ["Mg", 0.8217, 0.1689, 0.8526], ["N", 0.8847, 0.0878, 0.6073], ["Mg", 0.2907, 0.0828, 0.5807], ["Mg", 0.7098, 0.0052, 0.4656], ["O", 0.9403, 0.1935, 0.7305], ["Mg", 0.7049, 0.3443, 0.7931], ["O", 0.2925, 0.8018, 0.4539], ["O", 0.4333, 0.0656, 0.8028], ["O", 0.0481, 0.6888, 0.7155], ["N", 0.4849, 0.0004, 0.5732], ["O", 0.4766, 0.2447, 0.5267], ["Mg", 0.8901, 0.4598, 0.619], ["Mg", 0.6186, 0.0497, 0.8036], ["Mg", 0.1283, 0.4692, 0.8372], ["O", 0.1867, 0.2634, 0.6876], ["Mg", 0.3142, 0.4295, 0.899], ["O", 0.1668, 0.3467, 0.7945], ["Mg", 0.8925, 0.4328, 0.5223], ["O", 0.5045, 0.9789, 0.4617], ["Mg", 0.5295, 0.8448, 0.9394], ["Mg", 0.7904, 0.6657, 0.9242], ["O", 0.6618, 0.1146, 0.6696], ["Mg", 0.2809, 0.9734, 0.8085], ["Mg", 0.4339, 0.5801, 0.5099], ["N", 0.5566, 0.5418, 0.6584], ["Mg", 0.3522, 0.3504, 0.5527], ["O", 0.0568, 0.7068, 0.9568], ["Mg", 0.7491, 0.9634, 0.6468], ["Mg", 0.5358, 0.1793, 0.5814], ["O", 0.7033, 0.0243, 0.8561], ["Mg", 0.9759, 0.0177, 0.7301], ["N", 0.2497, 0.5244, 0.5299], ["N", 0.8507, 0.8945, 0.4409], ["Mg", 0.4689, 0.18, 0.7568], ["N", 0.471, 0.972, 0.8976], ["O", 0.4126, 0.3495, 0.7586], ["N", 0.6908, 0.2892, 0.5815], ["O", 0.5346, 0.2377, 0.9486], ["Mg", 0.4289, 0.8882, 0.6247], ["Mg", 0.5663, 0.4103, 0.611], ["O", 0.7326, 0.2773, 0.8927], ["Mg", 0.0036, 0.3009, 0.6837], ["Mg", 0.4763, 0.8005, 0.4601], ["Mg", 0.3812, 0.4626, 0.6596], ["Mg", 0.0348, 0.4603, 0.9349], ["N", 0.6392, 0.1391, 0.4302], ["O", 0.8279, 0.611, 0.6499]]}, "definitions": "The barrier for holes is the channel's valence edge less the insulator's, and that for electrons is the insulator's conduction edge less the channel's. By our own rule, the glass's valence edge passes over one filled level for every 20 anions, which in oxides usually puts it 0.2 to 0.7 eV under the highest, and with nitrogen can put it further. Its conduction edge passes over up to as many empty levels that are spread over fewer than ten atoms.", "notes_on_the_results": {"why_null": "Most of this design's stacks have no gap, so charge can cross their interfaces and pin the line-up. The mean barriers are left null, as are those of each stack with no gap."}, "run_times": ["r²SCAN and HSE06 on the channel's crystal in our DFT code (8 atoms): 26 s on 16 vCPUs (Intel Xeon).", "melt, quench and vibrations of the glass with PET-MAD, 6 runs (140 atoms): 3,152 to 3,461 s each on 4 vCPUs (AMD EPYC).", "r²SCAN relaxation of the glass in our DFT code, 6 runs (140 atoms): 93 to 361 s each on 16 vCPUs (AMD EPYC).", "levels of the glass in our DFT code, once with HSE06 and twice with dielectric-dependent PBE0, 6 runs (140 atoms): 344 to 725 s each on 16 vCPUs (AMD EPYC, Intel Xeon).", "melt and quench of the insulator on the channel with PET-MAD, 10 runs (257 atoms): 597 to 1,260 s each on 16 vCPUs (AMD EPYC, Intel Xeon).", "r²SCAN relaxation of the stack in our DFT code, 10 runs (257 atoms): 114 to 288 s each on 16 vCPUs (AMD EPYC, Intel Xeon)."]}